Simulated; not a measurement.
{"material": "A free film of polar orthorhombic (Pca2₁) ZrO2 with (011) faces, 8 layers of cations thick, at its crystal's own lattice, with 4 × (H2O taken up) on each face of the cell, with 1 × (H⁺ taken off on the polarisation's positive face and H⁺ added on its negative one) in the cell", "series": ["A free film of polar orthorhombic (Pca2₁) ZrO2 with (011) faces, 8 layers of cations thick, at its crystal's own lattice, with n × (H2O taken up) on each face of the cell, with 1 × (H⁺ taken off on the polarisation's positive face and H⁺ added on its negative one) in the cell. What changes is the number n.", "A free film of polar orthorhombic (Pca2₁) ZrO2 with (011) faces, 8 layers of cations thick, at its crystal's own lattice, with 4 × (H2O taken up) on each face of the cell. What changes is what cancels the polarisation's bound charge.", "A free film of a compound in the phase polar orthorhombic (Pca2₁) with (011) faces, 8 layers of cations thick, at its crystal's own lattice, with 4 × (H2O taken up) on each face of the cell, with 1 × (H⁺ taken off on the polarisation's positive face and H⁺ added on its negative one) in the cell. What changes is the compound."], "method": "Plane-wave PAW DFT in VASP 6.6.1, with static nuclei and a 600 eV cutoff, on a neutral periodic film of Zr16O40H16 with 14 Å of vacuum and a dipole correction. It was cut from the crystal's r²SCAN+rVV10 structure (indexed on a cell of 5.273, 5.062 and 5.085 Å at 90.0°, 90.0° and 90.0°), with a face of 5.273 × 7.175 Å at 90.0°. Energies are on a 2×1 k-mesh that is shifted off Γ. Levels are on a 2×2 one with Γ, which can miss a band's edge, and so are HSE06's energies, as differences from r²SCAN+rVV10's. One-shot HSE06 is HSE06's energy and levels on r²SCAN+rVV10's orbitals, without self-consistency. There is no vibrational energy, substrate or electrode. The learned potential PET-MAD, with an electrostatic term of ours, relaxed 1556 arrangements of a face on 1 cut of the crystal, with the inside held, and then 48 whole films. It also relaxed 5 starts made from the forms that like films take at another thickness or strain, in a smaller cell or in a like compound. This film comes from such a start. With steps from PET-MAD, r²SCAN+rVV10 relaxed 7 structures, and this is the lowest that keeps the phase. The others ended +0.04, +0.05, +0.06, +0.13, +0.17 and +0.18 eV from it. No larger cell was searched, and no other phase unless this film or a like one fell into it. Every atom was free, with no symmetry. The other functionals' values are single points on that structure and on its crystal's. By our own marks, a film keeps its phase if at most a twentieth of its middle layers' bonds break, as few are new, and as vectors they lie within 0.35 Å of the crystal's on average. A bond that moves by over 1.2 Å counts as broken.", "known_errors": ["We have no measured energy for this sort of ending.", "The crystals' ionisation energies in HSE06, one-shot or self-consistent, against 9 from photoemission on oxides and GaN: 7% off on average (our mark is 10%), and 3 are too large in size; the changes between them are 71% off (mark 50%), and 24 of 27 go the right way. This missed our marks.", "A search with twice the effort, from another seed, found a lower form, by over 0.02 J/m², in 3 of 34 films with an ending or moved ions that keep their phase. The largest gain was 0.09 J/m², or 8% of their mean surface energy.", "The records give the forms so found, but a film with no such start may have missed as much.", "With hydrogen on the faces, the levels depend on which of several nearly tied arrangements is lowest. In 33 of our first 94 watered films with several forms, those within 0.1 eV of each other differed by over 0.5 eV in the vacuum's step, and by up to 1.9 eV, or 30% of an ionisation energy.", "In PBEsol, Quantum ESPRESSO's energies for each area differ from VASP's by 1.1% on average, in 82 of our bare films.", "On average over the 319 of our bare ZrO2 films that had both, one-shot HSE06 differs from self-consistent HSE06 by 0.2% in the energy for each area, +0.05 eV (+0.6%) in the ionisation energy and +0.12 eV (+2.4%) in the gap."], "doubts": ["Some of these results are doubtful; see the notes after them."], "thickness_at_the_crystal's_density_nm": 1.43, "r²SCAN+rVV10_phase": "Of the 81 bonds that its middle has as cut, it has broken 0, and it has made 0 new. As vectors they lie 0.07 Å from the crystal's. The coordination there is 6.7. So it keeps its phase.", "energies": {"about": "The film's energy over that of its crystal and the gases, for the area of its two faces, so it's their mean. The cell takes up 8 H2O, as free molecules at 0 K.", "surface_energy_J_per_m2": {"r²SCAN+rVV10": -0.452, "r²SCAN": -0.444, "PBEsol": -0.545, "LDA": -0.977, "one-shot HSE06": -0.267}, "the_compound's_usual_phase": "monoclinic (P2₁/c)", "the_film's_energy_over_that_phase's_crystal_and_the_gases_meV_per_cation": {"r²SCAN+rVV10": -98.7, "r²SCAN": -81.2, "PBEsol": -108.7, "LDA": -248.3, "one-shot HSE06": -16.6}, "its_own_crystal's_part_of_that_meV_per_cation": {"r²SCAN+rVV10": 34.8, "r²SCAN": 50.0, "PBEsol": 52.3, "LDA": 40.1, "one-shot HSE06": 62.4}, "coverage": "10.57 × (H2O taken up) per nm²", "energy_of_the_change_from_the_bare_film_eV": {"for": "the whole cell", "r²SCAN+rVV10": -11.284, "r²SCAN": -10.081, "PBEsol": -10.006, "LDA": -13.125, "one-shot HSE06": -8.665, "methods_agree_on_the_sign": "yes"}}, "r²SCAN+rVV10_stress": {"about": "The film's stress beyond its crystal's, as the mean of its two faces. It's positive where a face would shrink, and x is along the cell's first axis.", "surface_stress_N_per_m": {"xx": -0.86, "yy": 0.51, "xy": 0.19}}, "r²SCAN+rVV10_polarisation": {"the_crystal's_bound_charge_by_formal_charges": "0.91 e on each face of the cell (39 μC/cm²), positive on the bottom", "opposite_charge_of_the_moved_ions_e": 1, "cations'_mean_shift_against_the_anions_along_x_y_and_the_normal_A": {"in_the_crystal": [0.0, 0.205, -0.204], "in_the_film's_middle": [-0.003, 0.212, -0.218]}, "about_that_shift": "The film's is the crystal's, plus the mean change in each middle cation's offset from the centre of the 8 anions that are its nearest in the unstrained crystal.", "that_shift_in_the_middle_along_the_crystal's_as_percent_of_it": 105}, "levels_eV": {"the_top's_vacuum_over_the_bottom's": {"r²SCAN+rVV10": -1.31, "r²SCAN": -1.32, "PBEsol": -1.22, "LDA": -1.21}, "about_the_edges": "Against the vacuum beside each face. The film's own edges are its last filled and first empty levels, wherever in the film they lie. The crystal's edges are those of the bulk, placed by the mean potential at the middle layers' cations, so they leave out surface states and confinement.", "the_film's_own_edges": {"r²SCAN+rVV10": {"top": {"ionisation_energy": 5.7, "electron_affinity": 1.28}, "bottom": {"ionisation_energy": 7.01, "electron_affinity": 2.6}, "gap": 4.41}, "one-shot HSE06": {"top": {"ionisation_energy": 6.46, "electron_affinity": 0.81}, "bottom": {"ionisation_energy": 7.78, "electron_affinity": 2.13}, "gap": 5.66}}, "the_crystal's_edges": {"r²SCAN+rVV10": {"top": {"ionisation_energy": 5.72, "electron_affinity": 1.33}, "bottom": {"ionisation_energy": 7.04, "electron_affinity": 2.65}, "gap": 4.38}, "one-shot HSE06": {"top": {"ionisation_energy": 6.46, "electron_affinity": 0.86}, "bottom": {"ionisation_energy": 7.78, "electron_affinity": 2.18}, "gap": 5.61}}, "change_in_the_crystal's_ionisation_energy_from_the_bare_film_as_the_faces'_mean": {"r²SCAN+rVV10": 0.19, "one-shot HSE06": 0.18, "methods_agree_on_the_sign": "yes"}}, "r²SCAN+rVV10_structure": {"about": "Coordinations are Hoppe's effective ones, with their weighted bond lengths. An anion's charge is Bader's, with its hydrogens'. A face's anions are those down to 1.2 Å under its outer layer of cations.", "space_group_within_0.05_A": "P1", "its_cut_leaves_two_like_faces": false, "the_crystal": {"coordination": 6.8, "bond_A": 2.148, "bader_charge_e": 2.68, "anions": ["4 O on 3 cations at 2.12 Å, -1.33 e", "4 O on 4 cations at 2.19 Å, -1.35 e"]}, "layers_of_cations_from_the_top": {"coordination": [6.5, 6.8, 6.7, 6.8, 6.7, 6.8, 6.9, 6.4], "bond_A": [2.137, 2.151, 2.149, 2.149, 2.149, 2.148, 2.159, 2.123], "bader_charge_e": [2.68, 2.68, 2.68, 2.68, 2.68, 2.68, 2.69, 2.67]}, "spacings_between_them_A": [1.733, 1.808, 1.789, 1.802, 1.774, 1.855, 1.664], "their_changes_from_the_crystal's_percent": [-3.4, 0.8, -0.2, 0.5, -1.1, 3.4, -7.3], "each_face's_anions_and_any_foreign_ones_inside": {"top": ["3 O on 3 cations at 2.11 Å, -1.31 e", "1 OH on 1 cation at 2.14 Å, -0.69 e", "2 OH on 2 cations at 2.21 Å, -0.72 e", "1 OH2 on 0 cations, +0.00 e", "2 OH2 on 1 cation at 2.40 Å, -0.01 e"], "bottom": ["3 O on 3 cations at 2.11 Å, -1.31 e", "2 OH on 1 cation at 2.10 Å, -0.68 e", "1 OH on 2 cations at 2.15 Å, -0.70 e", "1 OH2 on 0 cations, -0.00 e", "1 OH2 on 1 cation at 2.18 Å, -0.00 e"]}, "cell_A": [[5.273, 0.0, 0.0], [0.0, 7.175, 0.0], [0.0, 0.0, 31.9]], "fractional_positions": {"H": "0.1074 0.4612 0.7808; 0.4645 0.6415 0.7700; 0.7699 0.6347 0.7640; 0.6565 0.0918 0.7615; 0.2367 0.0998 0.7603; 0.0014 0.2179 0.7470; 0.1240 0.5633 0.7398; 0.8279 0.9894 0.7124; 0.1840 0.9273 0.7048; 0.5257 0.5993 0.2765; 0.6442 0.9050 0.2497; 0.4092 0.0885 0.2482; 0.8689 0.7581 0.2379; 0.3771 0.7473 0.2276; 0.7787 0.4992 0.2201; 0.2474 0.5598 0.2192", "O": "0.0865 0.5864 0.7699; 0.6083 0.6916 0.7547; 0.1920 0.2263 0.7530; 0.7182 0.1798 0.7411; 0.3675 0.9520 0.7075; 0.2738 0.5032 0.6939; 0.8765 0.8887 0.6931; 0.7476 0.4584 0.6827; 0.1365 0.2117 0.6531; 0.6334 0.1414 0.6375; 0.2338 0.7544 0.6371; 0.7415 0.7185 0.6269; 0.3691 0.4673 0.5972; 0.8707 0.3925 0.5818; 0.2653 0.0069 0.5803; 0.7644 0.9689 0.5709; 0.1302 0.7182 0.5404; 0.6317 0.6454 0.5248; 0.2335 0.2583 0.5244; 0.7323 0.2207 0.5156; 0.3715 0.9673 0.4852; 0.2673 0.5107 0.4682; 0.8685 0.8974 0.4679; 0.7656 0.4709 0.4598; 0.1247 0.2170 0.4305; 0.6242 0.1445 0.4114; 0.2340 0.7658 0.4113; 0.7334 0.7214 0.4028; 0.3623 0.4696 0.3730; 0.8698 0.3913 0.3589; 0.2553 0.0215 0.3548; 0.7530 0.9666 0.3448; 0.1350 0.7261 0.3147; 0.6136 0.5984 0.3039; 0.2553 0.2721 0.2978; 0.7686 0.2234 0.2899; 0.3538 0.9646 0.2560; 0.8317 0.8902 0.2456; 0.9330 0.5312 0.2348; 0.4141 0.6138 0.2252", "Zr": "0.4660 0.2488 0.6907; 0.5385 0.7071 0.6827; 0.0280 0.4899 0.6367; 0.9689 0.9806 0.6279; 0.4648 0.7451 0.5772; 0.5308 0.2312 0.5742; 0.0308 0.9991 0.5208; 0.9688 0.4790 0.5184; 0.4690 0.2469 0.4647; 0.5322 0.7319 0.4614; 0.0334 0.5007 0.4107; 0.9585 0.9876 0.4043; 0.4574 0.7545 0.3542; 0.5378 0.2399 0.3445; 0.9885 0.4733 0.2974; 0.0432 0.0182 0.2969"}}, "notes_on_the_results": {"doubts": ["The bare film that its change counts from is only metastable, 0.37 J/m² over one that has left the phase, in r²SCAN+rVV10.", "Some of its molecules are on no cation, and can turn at little cost, so its levels and the vacuum's step are those of just one of many nearly tied arrangements."]}, "run_times": ["a crystal's r²SCAN+rVV10 relaxation in VASP, with steps from PET-MAD, 2 runs (12 atoms): 274 to 1,361 s each on 16 vCPUs (AMD EPYC).", "a search of the faces with the learned potential PET-MAD, 5 runs (48 to 72 atoms): 338 to 1,353 s each on 16 vCPUs (AMD EPYC, Intel Xeon).", "a film's r²SCAN+rVV10 relaxation in VASP, with steps from PET-MAD, 13 runs (48 to 72 atoms): 501 to 2,291 s each on 16 vCPUs (AMD EPYC, Intel Xeon).", "relaxations with the learned potential PET-MAD, 4 runs (48 to 72 atoms): 45 to 68 s each on 8 vCPUs (Intel Xeon).", "a film's single points in VASP, in r²SCAN+rVV10, r²SCAN, PBEsol and the LDA, with Bader's charges by critic2, 2 runs (48 to 72 atoms): 622 to 850 s each on 16 vCPUs (Intel Xeon).", "a film's one-shot HSE06 single point in VASP, after one in r²SCAN+rVV10, 2 runs (48 to 72 atoms): 748 to 1,295 s each on 16 vCPUs (AMD EPYC, Intel Xeon).", "a crystal's single points in VASP, in r²SCAN+rVV10, r²SCAN, PBEsol and the LDA, with Bader's charges by critic2 (12 atoms): 174 s on 8 vCPUs (AMD EPYC).", "a crystal's one-shot HSE06 single point in VASP, after one in r²SCAN+rVV10, 3 runs (12 atoms): 171 to 197 s each on 8 vCPUs (AMD EPYC).", "a crystal's single points in VASP, in r²SCAN+rVV10, r²SCAN, PBEsol and the LDA, with Bader's charges by critic2, 2 runs (12 atoms): 179 to 240 s each on 16 vCPUs (AMD EPYC).", "a film's HSE06 single point in VASP, after one in r²SCAN+rVV10 (48 atoms): 6,086 s on 32 vCPUs (AMD EPYC).", "a crystal's HSE06 single point in VASP, after one in r²SCAN+rVV10 (12 atoms): 850 s on 32 vCPUs (AMD EPYC).", "a molecule's r²SCAN+rVV10 relaxation in VASP, and its single points in the other functionals (3 atoms): 457 s on 16 vCPUs (AMD EPYC)."]}